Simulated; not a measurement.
{"formula": "AgCr(PO4)2", "space_group": "P-1", "property": "electric field gradients and quadrupole couplings", "method": {"name": "r²SCAN+U (U = 1 eV on Cr)", "program": "dft", "known_error": "In our tests on 74 crystals, none a known magnet or with a U, 83 quadrupole couplings lay typically 10% from the measured ones, but small ones can be far off, and in four salts with nearly degenerate d orbitals Fe's Mössbauer splittings were mostly 1.6 to 3 times too large."}, "notes": ["The gradients are for atoms at rest. Vzz is the tensor's principal value of largest size. A coupling is the size of eQVzz/h, for the isotope's tabulated quadrupole moment Q (Stone, IAEA, INDC(NDS)-0833, 2021). A site's number counts its element's sites in the structure's order.", "The gradients are those of the magnetic state, whose order, uneven filling of the orbitals or slight distortion can give a site a gradient or an asymmetry that the structure's symmetry forbids. Where it makes a site's atoms differ, the largest is given. An NQR line leaves out the hyperfine field of that order, which would split it.", "The remaining notes are on the crystal's structure and ground state.", "r²SCAN+U can choose the wrong magnetic order, or give one to a crystal that really has none.", "With a U, an order of the d orbitals can distort a crystal far more than it really does."], "caution": "Some of these results are doubtful; see the notes after them.", "values": {"sites": {"Ag": {"Vzz_1e21_V_per_m2": 4.01, "asymmetry": 0.77}, "Cr": {"Vzz_1e21_V_per_m2": 5.41, "asymmetry": 0.75, "isotope": "53Cr", "quadrupole_coupling_size_MHz": 19.6, "highest_NQR_line_MHz": 10.7}, "P": {"Vzz_1e21_V_per_m2": -2.37, "asymmetry": 0.66}, "O1": {"Vzz_1e21_V_per_m2": 9.58, "asymmetry": 0.35, "Vzz_axis": "at 14° to its shortest bond (to P)", "isotope": "17O", "quadrupole_coupling_size_MHz": 5.93, "highest_NQR_line_MHz": 1.74}, "O2": {"Vzz_1e21_V_per_m2": -9.47, "asymmetry": 0.73, "Vzz_axis": "at 90° to its shortest bond (to P)", "isotope": "17O", "quadrupole_coupling_size_MHz": 5.86, "highest_NQR_line_MHz": 1.62}, "O3": {"Vzz_1e21_V_per_m2": 8.38, "asymmetry": 0.98, "isotope": "17O", "quadrupole_coupling_size_MHz": 5.19, "highest_NQR_line_MHz": 1.38}, "O4": {"Vzz_1e21_V_per_m2": 9.38, "asymmetry": 0.53, "Vzz_axis": "towards a neighbouring P", "isotope": "17O", "quadrupole_coupling_size_MHz": 5.81, "highest_NQR_line_MHz": 1.66}}}, "structure": {"cell": {"a": 4.661, "b": 4.883, "c": 7.49, "alpha": 93.66, "beta": 98.76, "gamma": 118.18}, "sites": [["Ag", "1a", 0, 0, 0], ["Cr", "1b", 0, 0, 0.5], ["P", "2i", 0.217, 0.5823, 0.288], ["O", "2i", 0.0341, 0.7089, 0.6439], ["O", "2i", 0.0795, 0.8175, 0.2777], ["O", "2i", 0.27, 0.4856, 0.1049], ["O", "2i", 0.4516, 0.2506, 0.5703]], "relaxed_in": "r²SCAN+U (U = 1 eV on Cr)", "starting_structure": "a calculated one from the Alexandria database"}, "ground_state": {"method": "r²SCAN+U", "program": "dft", "energy_above_hull_meV_per_atom": 78, "magnetic_order": "ferrimagnetic"}, "notes_on_the_results": {"notes": ["By Löwdin's projections, O1's p orbital along the axis of Vzz holds 1.53 electrons, and the two across it 1.76 each on average; O2's p orbital along the axis of Vzz holds 1.82 electrons, and the two across it 1.61 each on average; O4's p orbital along the axis of Vzz holds 1.54 electrons, and the two across it 1.73 each on average. These counts move charge from anions to cations, so they compare only between sites with like neighbours, and to about 0.03 electron. In our tests such counts followed large changes of a gradient, but not always those of about 10%.", "At Ag, Cr and P, a coarser mesh of k-points may change the gradient by up to a quarter, or by 0.04 × 10²¹ V/m² where it is small.", "Where the asymmetry is near 1, Vzz's sign and axis say little.", "The remaining notes are on the crystal's structure and ground state.", "The crystal's relaxation moved far from the starting structure.", "The crystal's relaxation began in space group R-3 with 12 atoms in the primitive cell, and didn't keep that symmetry.", "The electrons with a U may settle in several states, and this is the lowest that a search found in this cell.", "The crystal comes out as a metal with its U, which suits insulators: a U favours moments, and an order of charges or orbitals that would open a gap can be missed."]}, "run_times": {"this_property": ["r²SCAN+U single point with electric field gradients, 2 runs (12 atoms, spin-polarised): 54 s (660 k-points) and 1.9 min (1,456 k-points) on 16 vCPUs (AMD EPYC).", "r²SCAN+U single point (12 atoms, 660 k-points, spin-polarised): 67 s on 16 vCPUs (AMD EPYC).", "Together these used 62 vCPU-minutes."]}}